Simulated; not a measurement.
{"formula": "SiAsTe3", "space_group": "R-3", "property": "point defect", "of": {"defect": "interstitial H"}, "method": {"name": "r²SCAN+rVV10 supercell at one k-point, searched from several starting structures in PBEsol, corrected for its size, and set against HSE06's band edges", "program": "VASP 6.6.1, with our DFT code for the band edges and the permittivity, and pydefect 0.10.1 for the correction", "known_error": "Hydrogen's levels were 0.07 eV from measured ones on average in eight semiconductors; formation energies were 0.5 eV off for Schottky and Frenkel pairs, nearly all in halides, and a like calculation of neutral oxygen vacancies was 0.8 eV off."}, "notes": ["Charges from +1 to −1 were calculated, in a supercell of 50 atoms whose images lie 10.7 Å apart. There, at one mean-value k-point, away from Γ, VASP relaxed 13 defect structures with PBEsol, and then, with r²SCAN+rVV10, the best at each charge that the defect held. A relaxation stops, often at its first step in the second functional, once it is predicted to gain under 4 meV more in the first or 8 meV in the second, and that gain is counted. One that runs out of steps may have up to 50 meV left. The size correction (after Kumagai and Oba) uses a static permittivity of 12 to 66 by axis.", "H₂ is taken as no richer than at 1000 K and 1 bar, and all else is at 0 K.", "Only its likeliest places were calculated, so a lower one may have been missed. Only the nearest neighbours are listed, so longer bonds may be left out.", "The remaining notes are on the crystal's structure and ground state.", "Without spin–orbit coupling, a narrow gap in r²SCAN+rVV10 of a compound of Sb, Te, Hg or Tl can be too wide as well as too narrow.", "With spin–orbit coupling a gap in r²SCAN+rVV10 is usually too narrow, so it needn't be nearer the real one than the gap without."], "values": {"host_band_gap_eV": 1.03, "stable_charges": [1, -1], "transition_levels": [{"charges": "+1/-1", "above_valence_band_eV": 0.21, "below_conduction_band_eV": 0.81}], "formation_energy_with_fermi_level_at_valence_band_top_eV": {"+1": 1.24, "-1": 1.67}, "formation_energy_with_fermi_level_in_mid_gap_eV": 1.15, "growth_for_these_energies": {"favours_the_defect": "most", "chemical_potentials_from_elements_at_0_K_eV": {"H": -0.71}, "in_equilibrium_with": ["H₂ gas at 1000 K and 1 bar"]}}, "structure": {"cell": {"a": 6.964, "c": 21.235}, "sites": [["Si", "6c", 0, 0, 0.0537], ["As", "6c", 0, 0, 0.3317], ["Te", "18f", 0.0026, 0.3488, 0.9127]], "relaxed_in": "r²SCAN+rVV10", "starting_structure": "a guess, made by putting other elements into another crystal's structure, and relaxing or resizing it with learned potentials"}, "ground_state": {"method": "r²SCAN+rVV10", "program": "our DFT code", "energy_above_hull_meV_per_atom": 2, "magnetic_order": "none"}, "notes_on_the_results": {"notes": ["Aligned by the mean electrostatic potential, HSE06's valence-band top lies 0.15 eV below r²SCAN+rVV10's, and its conduction-band bottom 0.11 eV above r²SCAN+rVV10's, whose gap is 0.77 eV with the supercell's settings. These values leave out spin–orbit coupling, which narrows the ground state's gap by 0.11 eV. Unless it is said below, a deep level stays put while those edges move, so its depth changes by that edge's shift.", "The level (+1/−1) takes more than one electron at once (negative U), and there the charge 0 lies 0.21 eV higher by a hydrogen-like estimate.", "At a charge of +1, it has 2 Te at 1.82 to 2.14 Å. At a charge of −1, it has 1 Si at 1.48 Å."]}, "run_times": {"this_property": ["Our DFT code, r²SCAN single point, 2 runs (10 atoms): 8 s (50 k-points) and 16 s (162 k-points) on 4 vCPUs (AMD EPYC).", "Our DFT code, r²SCAN single point with band energies, 2 runs (10 atoms, 98 k-points): 9 s (bands at 89 k-points) and 10 s (bands at 67 k-points) on 16 vCPUs (AMD EPYC).", "Our DFT code, r²SCAN single point with band energies, 3 runs (10 atoms): from 6 s (81 k-points, bands at 4 k-points) to 18 s (98 k-points, bands at 45 k-points) on 4 vCPUs (AMD EPYC), summing to 37 s.", "Our DFT code, HSE06 single point with band energies (10 atoms, 4×4×4 k-mesh, bands at 2 k-points): 3.4 min on 16 vCPUs (Intel Xeon).", "Our DFT code, r²SCAN DFPT Γ-point phonons, permittivity and Born charges with their ground state (10 atoms, 98 k-points, further k-points of its own for the field's response): 1.9 min on 16 vCPUs (AMD EPYC).", "pydefect, finite-size charge corrections, 13 runs: 2 to 4 s each on 4 vCPUs (AMD EPYC), summing to 42 s.", "Its runs, timed or not, include those on the perfect crystal, and any on an element, but not those behind its hull of competing phases."]}}